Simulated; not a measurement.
{"formula": "Ba6Pt2AsI3", "space_group": "C2/m", "property": "Bader charges", "method": {"name": "r²SCAN+rVV10, with Bader's analysis of the density", "program": "our DFT code", "known_error": "In our tests on over 100 crystals, our DFT code's and VASP's mean charges of an element differed by 0.01 e in the median, and by about 0.3 e at most, in perchlorates, where our DFT code's match a calculation with all the electrons."}, "notes": ["A Bader charge is not an oxidation state: in a salt it's usually smaller, and in an alloy it also counts how the atoms share the space.", "Our own script averages the atoms' charges, and gives any maximum of the density on a bond between two like atoms of a non-metal or metalloid to those atoms.", "Electrons between the atoms, as in an electride, count as an atom's unless the density has a maximum there.", "The values leave out spin–orbit coupling."], "caution": "The crystal's structure or ground state is in some doubt; see the notes after the results.", "structure": {"cell": {"a": 8.036, "b": 13.928, "c": 8.818, "beta": 107.86}, "sites": [["Ba", "4i", 0.2732, 0, 0.7977], ["Ba", "8j", 0.2376, 0.1703, 0.2038], ["Pt", "4g", 0, 0.3329, 0], ["As", "2a", 0, 0, 0], ["I", "2d", 0, 0.5, 0.5], ["I", "4h", 0, 0.1631, 0.5]], "relaxed_in": "r²SCAN+rVV10", "starting_structure": "a calculated one from the Alexandria database"}, "values": {"mean_charges_e": {"Ba": 1.29, "Pt": -1.68, "As": -1.83, "I": -0.84}, "mean_basin_volumes_Å3": {"Ba": 29.9, "Pt": 43.0, "As": 45.6, "I": 53.0}}, "ground_state": {"method": "r²SCAN+rVV10", "program": "our DFT code", "energy_above_hull_meV_per_atom": 36, "magnetic_order": "ferromagnetic", "kind_of_order_is_decided_in_this_method": false}, "notes_on_the_results": {"notes": ["The remaining notes are on the crystal's structure and ground state.", "DFT often gives a metal weak moments that the real one lacks, so this one's may not be real."]}, "run_times": {"this_property": ["Our DFT code, r²SCAN+rVV10 single point with Bader charges (12 atoms, 192 k-points, spin-polarised): 2.7 min on 16 vCPUs (Intel Xeon)."]}}